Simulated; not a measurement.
{"formula": "CaWO4", "space_group": "I4_1/a", "property": "relaxed structure and ground state", "method": {"name": "revPBE", "program": "dft", "in_general": "The crystal is relaxed with density functional theory in a plane-wave PAW code, using revPBE, a GGA functional, with spin. DFT starts from a learned potential's guess (PET-MAD or PET-OMat) where that lies near the starting structure, and from the starting structure too where the guess goes far. A few collinear magnetic orders are tried wherever a moment survives, and the relaxation keeps the starting symmetry unless such an order lowers it. All this is at 0 K, for perfectly ordered crystals, without zero-point energy, spin–orbit coupling, a Hubbard U or long-range dispersion forces."}, "values": {"volume_Å3_per_atom": 14.06, "density_g_per_cm3": 5.67, "formation_energy_eV_per_atom": -2.524, "band_gap_eV": 4.17, "least_direct_gap_eV": 4.17, "magnetic_order": "none"}, "structure": {"origin_choice": 2, "cell": {"a": 5.367, "c": 11.717}, "sites": [["Ca", "4a", 0, 0.25, 0.125], ["W", "4b", 0, 0.25, 0.625], ["O", "16f", 0.144, 0.0077, 0.7089]], "relaxed_in": "revPBE", "starting_structure": "a measured one from the Crystallography Open Database", "before_relaxation": {"space_group": "I4_1/a", "origin_choice": 2, "cell": {"a": 5.243, "c": 11.374}, "sites": [["Ca", "4a", 0, 0.25, 0.125], ["W", "4b", 0, 0.25, 0.625], ["O", "16f", 0.1488, 0.0038, 0.7159]]}}, "measured": ["Measured at an unlisted temperature: a = 5.243 Å and c = 11.374 Å (Hazen et al., Journal of Physics and Chemistry of Solids, 1985; COD 9009627). The relaxed volume is 8.0% larger. In the measured cell, the relaxed fractional coordinates put every atom within 0.09 Å of its measured place."], "notes_on_the_results": {"notes": ["Relaxed CaWO₄: space group I4_1/a, 12 atoms in the primitive cell, 14.06 Å³ per atom, 5.67 g/cm³", "Neighbours: Ca has 8 O (4 at 2.51 and 4 at 2.56 Å) [CaO₈ triangular dodecahedron]. W has 4 O at 1.80 Å [WO₄ tetrahedron, angles 107 to 114°]. O has 1 W at 1.80 Å and 2 Ca at 2.51 and 2.56 Å. The shortest Ca–W distance is 3.79 Å, Ca–Ca 3.97 Å and W–W 3.97 Å.", "Formation energy: −2.524 eV per atom, from fcc Ca (space group Fm-3m), bcc W (space group Im-3m) and O₂ molecules.", "Magnetism: no moments survive from a start with parallel spins.", "Band gap (revPBE): 4.17 eV, direct, at Γ."]}, "run_times": {"this_calculation": ["revPBE single point, 2 runs (12 atoms): 7 s (75 k-points, spin-polarised) and 11 s (245 k-points) on 4 vCPUs (Intel Xeon).", "revPBE relaxation (12 atoms, 75 k-points, 9 steps): 50 s on 4 vCPUs (Intel Xeon).", "revPBE single point with band energies, 2 runs (12 atoms, 75 k-points): 3 s (bands at 3 k-points) and 8 s (bands at 80 k-points) on 4 vCPUs (Intel Xeon).", "Together these used 5.3 vCPU-minutes."]}}